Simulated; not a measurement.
{"material": "amorphous Si₆₅La₃₅ oxynitride with 55% N", "nominal_atomic_percent": {"La": 14.4, "N": 32.38, "O": 26.49, "Si": 26.73}, "how_its_cells_were_made": "The learned potential PET-MAD-S 1.6 cooled 6 melts of about 100 atoms (starting temperature 3700 to 4100 K) at 81 to 91 K/ps, with its pressure corrected to DFT's, to 45% of their starting temperature, and then to 300 K in a few ps. VASP, in r²SCAN+rVV10 without spin, then relaxed each glass's atoms and volume at 0 K. Springs kept the hot anions from pairing. So fast a quench leaves more disorder than a real glass has, and the composition may really crystallise or unmix.", "cell": "Number 6 of 6. One cell's values scatter about the glass's.", "atoms_in_the_cell": {"La": 15, "N": 33, "O": 27, "Si": 27}, "structure": {"method": "A learned potential's quench, last relaxed in r²SCAN+rVV10 by our DFT code.", "cubic_cell_side_angstrom": 11.102, "positions_angstrom": {"La": [[6.02, 10.74, 7.12], [2.61, 0.23, 1.72], [5.35, 7.08, 5.26], [9.37, 4.08, 0.36], [10.67, 5.55, 4.0], [9.32, 0.57, 2.05], [10.7, 3.84, 7.53], [4.29, 5.46, 8.76], [6.13, 2.05, 10.07], [2.78, 1.61, 8.51], [2.68, 3.96, 0.53], [3.99, 7.72, 1.56], [9.06, 9.99, 10.01], [8.0, 6.31, 8.33], [8.64, 8.51, 3.95]], "N": [[5.06, 0.14, 9.32], [6.3, 5.0, 6.74], [1.38, 8.58, 7.34], [7.28, 7.99, 6.15], [3.68, 8.66, 8.92], [3.32, 9.83, 0.01], [7.73, 9.54, 8.34], [10.9, 8.05, 4.07], [2.44, 6.96, 4.15], [7.45, 6.12, 4.13], [1.77, 8.48, 2.0], [8.93, 10.15, 5.78], [2.21, 10.02, 4.15], [7.13, 1.36, 3.11], [5.92, 8.99, 11.1], [2.41, 1.75, 4.74], [4.57, 2.35, 2.21], [8.4, 7.47, 10.65], [9.37, 2.91, 3.22], [11.1, 0.82, 3.79], [0.66, 6.05, 6.24], [9.02, 6.07, 1.96], [7.53, 0.35, 0.06], [0.96, 8.42, 10.42], [7.39, 3.42, 5.09], [3.36, 6.68, 6.9], [0.72, 0.05, 6.27], [2.74, 4.63, 4.94], [4.13, 9.19, 6.11], [4.19, 5.24, 2.44], [4.71, 0.28, 4.26], [0.22, 3.45, 5.09], [6.96, 4.09, 2.31]], "O": [[9.05, 5.29, 6.25], [8.83, 4.36, 9.29], [4.64, 8.77, 3.5], [10.33, 10.59, 7.99], [0.31, 1.9, 8.88], [0.44, 10.62, 0.92], [2.35, 6.05, 10.42], [1.96, 3.3, 7.06], [7.69, 9.66, 2.06], [1.49, 4.89, 2.47], [0.23, 6.4, 8.73], [10.12, 1.78, 0.15], [5.2, 4.08, 0.27], [6.03, 6.59, 9.85], [0.44, 3.81, 10.61], [9.67, 1.68, 5.99], [4.85, 2.82, 5.51], [1.68, 10.55, 8.96], [9.8, 7.92, 7.34], [1.82, 1.73, 11.1], [3.9, 0.75, 6.73], [3.81, 3.37, 9.41], [6.42, 2.23, 7.57], [5.31, 10.94, 1.71], [6.49, 6.76, 1.46], [10.82, 6.26, 0.16], [10.15, 8.55, 1.23]], "Si": [[2.26, 6.11, 5.72], [9.52, 7.12, 0.76], [6.66, 10.32, 0.97], [0.23, 7.28, 7.28], [7.43, 5.75, 2.49], [0.61, 9.02, 0.95], [5.25, 3.91, 1.91], [1.34, 0.33, 4.71], [10.36, 2.23, 4.45], [4.0, 1.46, 5.29], [10.06, 0.13, 6.36], [3.92, 9.82, 4.54], [6.2, 3.27, 6.33], [1.4, 8.36, 3.68], [3.18, 8.36, 7.26], [2.78, 5.35, 3.38], [2.33, 9.29, 9.85], [1.86, 3.25, 5.42], [4.69, 9.77, 10.04], [7.62, 5.07, 5.49], [0.37, 2.17, 10.46], [6.76, 7.46, 11.02], [5.51, 1.06, 2.85], [8.44, 8.96, 6.92], [7.67, 2.9, 3.48], [0.8, 10.16, 7.63], [0.89, 6.72, 10.2]]}}, "density": {"method": "The volume that VASP's r²SCAN+rVV10 gave after the learned potential's quench.", "known_error": "It was 4% from the measured density (root mean square) in 45 oxide glasses and dense films.", "g_per_cm3": 4.53}, "thermal_conductivity": {"method": "Calculated by the harmonic theory of Allen and Feldman, in r²SCAN+rVV10 without spin, by our plane-wave PAW DFT code. That relaxed the cell's atoms again at its volume, to 0.003 eV/Å, and found its force constants by perturbation theory, at 500 eV and Γ. They were interpolated to 4×4×4 wavevectors, with the long-ranged forces of the Born charges. A mode's diffusivity sums its couplings to the others by the heat flux, and we gave that sum's delta function a Gaussian's standard deviation of 1.4 meV, which is four spacings of the lower half of the modes. The modes have Bose–Einstein statistics, and the structure is frozen at every temperature. Anharmonicity, the long free paths of sound waves, any electrons' heat and a film's interfaces are left out.", "known_error": "It usually reads low, and it failed its check on films. For about 55 bulk oxide glasses at room temperature, it gave a median 0.8 of the measured value, and 0.65 to 1.1 for eight in ten. About a quarter of those were measured as diffusivities, which we multiplied by our own heat capacities. For 19 oxide and nitride films the median was 0.8 too, but that range was 0.5 to 1.6, and it predicted the changes between one laboratory's films no better than assuming none. In–Zn and In–Ga–Zn oxides read 0.45 to 0.75, and no oxide of Hf or Zr could be checked. Other temperatures are nearly unchecked, and the cold values can be much lower still, as Si₃N₄'s was at 100 K.", "at_300_k_w_per_m_k": 0.752, "along_x_y_and_z_at_300_k_w_per_m_k": [0.746, 0.776, 0.735], "by_temperature_w_per_m_k": {"100 K": 0.341, "150 K": 0.494, "200 K": 0.607, "250 K": 0.69, "300 K": 0.752, "400 K": 0.835, "500 K": 0.886, "600 K": 0.917}}, "dielectric_response": {"method": "Perturbation theory in r²SCAN+rVV10 by our DFT code, on a shifted 2×2×2 mesh, with the ions' part from the harmonic modes at Γ. One soft mode can dominate that part in a cell.", "known_error": "These weren't themselves checked against measurements. In 356 oxide cells both constants were a median 2% above those of a method in VASP, whose static constant erred by about 25% against measured oxides. That one was 1.6 to 1.8 times too high for five of nine films with much La or Zr, and only 0.4 to 0.6 of the four highest measured constants, those of Nb₂O₅, SrTa₂O₆, LaLuO₃ and a bismuth borate.", "electronic_dielectric_constant": 4.2, "static_dielectric_constant": 14.8, "mean_born_charges_e": {"La": 4.06, "N": -2.62, "O": -2.24, "Si": 3.2}}, "run_times": ["r²SCAN+rVV10 relaxation, perturbation theory with a field and Allen–Feldman sums in our DFT code (102 atoms): 506 s on 16 vCPUs (AMD EPYC)."]}